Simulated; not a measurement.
{"formula": "Bi3NbO7", "space_group": "C222_1", "property": "relaxed structure and formation energy", "method": {"name": "r²SCAN", "program": "dft", "known_error": "On oxides and halides in our tests, it missed measured formation enthalpies by 0.07 eV per atom and volumes by 1% on average. Its competing phases and elements may have used one too. Put on one zero, their energies agreed within 0.13 meV per atom in nine of ten, but about one magnetic run in fifty ended in another state."}, "notes": ["A learned potential took the relaxation's first steps, and DFT finished it. No distortion of lower symmetry was looked for, except any that an order of spins or orbitals brings, so the crystal may be unstable against one.", "The values with spin–orbit coupling rest on a further run, with no atom moved. All the others leave it out. In our tests on four compounds of Pb, formation energies lay 0.12 eV per atom below measured enthalpies on average without the coupling, and 0.03 below with it.", "The hull is built from a list of measured and predicted phases of these elements, in the same method. Most of those were relaxed by a learned potential and then loosely by DFT, which in a few left the potential's cell as it was.", "In our tests the cohesive energies of 22 transition metals missed by 0.4 eV per atom on average, and a compound carries its elements' errors in proportion.", "Without spin–orbit coupling, which lowers free atoms of Tl, Pb, Bi and Po, the cohesive energy is too high.", "A label such as Bi1 counts that element's sites, in the structure's order.", "The formation energy is relative to rhombohedral Bi, bcc Nb and O₂ molecules.", "With spin–orbit coupling a gap in r²SCAN is usually too narrow, so it needn't be nearer the real one than the gap without."], "structure": {"cell": {"a": 7.881, "b": 10.914, "c": 7.612}, "sites": [["Bi", "4a", 0.049, 0, 0], ["Bi", "8c", 0.2381, 0.2564, 0.7586], ["Nb", "4a", 0.5067, 0, 0], ["O", "4b", 0, 0.1354, 0.25], ["O", "4b", 0, 0.5543, 0.25], ["O", "4b", 0, 0.8622, 0.25], ["O", "8c", 0.1601, 0.3701, 0.0537], ["O", "8c", 0.2039, 0.3849, 0.4616]], "relaxed_in": "r²SCAN", "before_relaxation": {"source": "a calculated one from the Alexandria database", "space_group": "C222_1", "cell": {"a": 7.969, "b": 10.984, "c": 7.693}, "sites": [["Bi", "4a", 0.0498, 0, 0], ["Bi", "8c", 0.2371, 0.2591, 0.7592], ["Nb", "4a", 0.5073, 0, 0], ["O", "4b", 0, 0.1343, 0.25], ["O", "4b", 0, 0.5563, 0.25], ["O", "4b", 0, 0.8604, 0.25], ["O", "8c", 0.162, 0.3696, 0.0527], ["O", "8c", 0.2039, 0.3835, 0.465]]}}, "values": {"formation_energy_eV_per_atom": -1.83, "energy_above_hull_meV_per_atom": 17, "cohesive_energy_eV_per_atom": 4.84, "band_gap_eV": 2.34, "gap_is_direct": false, "least_direct_gap_eV": 2.43, "density_g_per_cm3": 8.44, "volume_Å3_per_atom": 14.88, "magnetic_order": "none", "formation_energy_with_spin_orbit_eV_per_atom": -1.695, "band_gap_with_spin_orbit_eV": 2.19, "least_direct_gap_with_spin_orbit_eV": 2.28, "dimensions_of_bonding": 3, "is_polar": false, "nearest_neighbours_Å": {"Nb–O": 1.91, "Bi–O": 2.23}, "neighbours": {"Bi1": "6 O (2 at 2.34, 2 at 2.44 and 2 at 2.46 Å)", "Bi2": "7 O at 2.23 to 2.79 Å", "Nb": "6 O (2 at 1.91, 2 at 1.99 and 2 at 2.10 Å) [NbO₆ octahedron, uneven bonds, angles 76 to 101°]", "O1": "4 Bi (2 at 2.38 and 2 at 2.44 Å)", "O2": "2 Nb at 1.99 Å (145° apart) and 2 Bi at 2.79 Å", "O3": "4 Bi (2 at 2.28 and 2 at 2.46 Å)", "O4": "1 Nb at 1.91 Å and 2 Bi at 2.23 and 2.64 Å", "O5": "1 Nb at 2.10 Å and 3 Bi (1 at 2.23, 1 at 2.34 and 1 at 2.67 Å)"}, "shortest_distances_of_other_pairs_Å": {"Bi–Nb": 3.61, "Bi–Bi": 3.66, "Nb–Nb": 3.81}, "lowest_mixture_of_other_formulas": [{"formula": "Bi4Nb2O11", "space_group": "P-1", "share_of_atoms": 0.773, "formation_energy_eV_per_atom": -2.01, "structure_is_by_analogy": true}, {"formula": "Bi2O3", "space_group": "P2_1/c", "share_of_atoms": 0.227, "formation_energy_eV_per_atom": -1.284, "structure_is_from": "the Materials Project"}], "energy_above_that_mixture_meV_per_atom": 15}, "notes_on_the_results": {"notes": ["Through its 6 O, Bi1 shares edges with 6 Bi and 1 Nb, and corners with 4 Bi (Bi–O–Bi 115 to 120°). Through its 7 O, Bi2 shares edges with 5 Bi and 2 Nb, and corners with 3 Bi and 2 Nb. Through its 6 O, Nb shares edges with 5 Bi, and corners with 4 Bi and 2 Nb (Nb–O–Nb 145°).", "The crystal lies 17 meV per atom above another structure of this formula, one built by analogy with a form of Sm₃NbO₇, in space group P-1. That structure has a formation energy of −1.846 eV per atom and 14.9 Å³ per atom, and is listed with 22 atoms in its primitive cell. On its own mesh of k-points, that structure's gap is 2.8 eV in r²SCAN.", "The relaxed crystal is itself among the listed phases, one from Alexandria.", "No moments survive from a start with parallel spins.", "The band gap is indirect, from the zone-boundary point k = (0.5, 0.5, 0) to the zone-boundary point k = (0, 1, 0). The least direct gap lies at the zone-boundary point k = (0, 1, 0). Here k is in the reciprocal axes of the conventional cell.", "Without spin–orbit coupling, a wide gap in r²SCAN of an oxide of Bi is typically within about 10% of the measured edge of absorption."]}, "run_times": {"relaxation_and_ground_state": ["The learned potential PET-MAD, first guess at the structure, which DFT may not use (22 atoms): 13 s on 4 vCPUs (Intel Xeon).", "r²SCAN single point, 3 runs (22 atoms): from 14 s (3×3×3 k-mesh) to 37 s (128 k-points) on 4 vCPUs (AMD EPYC), summing to 87 s.", "r²SCAN relaxation (22 atoms, 36 k-points, 7 steps): 17 s on 16 vCPUs (AMD EPYC).", "r²SCAN single point with band energies, 2 runs (22 atoms, 36 k-points): 16 s (bands at 37 k-points) and 17 s (bands at 55 k-points) on 16 vCPUs.", "r²SCAN+SOC single point with band energies, 2 runs (22 atoms, 3×3×3 k-mesh): 18 s (bands at 10 k-points) and 21 s (with a search for the band edges over many further k-points) on 16 vCPUs (AMD EPYC).", "Together these used 30 vCPU-minutes."]}}